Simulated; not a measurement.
{"fragment": "AlH3", "formula": "AlH3", "face": "θ-CuAl₂(101)", "about": "Part of a network of reactions for the thermal atomic layer deposition of CuAl2 on itself. The slab was cut from the crystal at rev-vdW-DF2's lattice (a = 6.044, c = 4.870 Å), and is 6.3 Å thick, with its lowest 42% of atoms held and Al and Cu outermost. In rev-vdW-DF2 its surface energy is 20% above that of the lowest face that was tried, (001), at chemical potentials midway between those of the film's equilibria with its two neighbouring solids. In rev-vdW-DF2's tests of this slab with Cl, CO and an adatom, a finer k-mesh than the energies' moved an energy of adsorption by up to 0.03 eV (2.5%), a wider cell (where the site was the same) by 0.01 eV (1.1%), and more held layers by 0.11 eV (10.4%), where the percentages are of those energies' mean size. By rev-vdW-DF2's static energies this ending would take up more Al even at the film's Al-poor limit, so a lone fragment here binds to a face that would probably be partly covered. The film is taken to be this form of the crystal, though it may grow in another, or be amorphous.", "method": "Plane-wave PAW DFT. rev-vdW-DF2 made the structures and vibrations, from starts that learned potentials proposed, and r²SCAN+rVV10, optB88-vdW and RPBE are single points on those structures. optB88-vdW is close kin to rev-vdW-DF2, so their agreement shows little, and RPBE has no dispersion, so it binds large fragments too weakly. A star marks what is adsorbed. Each fragment is alone in its cell on a clean face, where a film that grows is crowded and rough. Energies are electronic, with no zero-point energy unless they say so. The slab is Al48Cu24, with its lowest 30 atoms held, in a cell of 1.41 nm² by 22.5 Å, with a dipole correction. Its k-mesh is 2×2 shifted for structures and 3×3 shifted for energies, which are extrapolated from a Gaussian smearing of 0.2 eV. Each energy had a search for lower electronic states. rev-vdW-DF2's also tested for a magnet, and the other methods have spin only where it found one. Free molecules and solids were relaxed in rev-vdW-DF2 too, in cells and meshes of their own, and each method has one cutoff for them and the slab. Atoms count as bonded within 1.22 times the sum of their covalent radii plus 0.1 Å, and hollows of different stacking aren't told apart. Wavenumbers are with the slab held still, so by the reduced mass the stretch of a bond to one of its atoms is too low, by up to about half where that atom is much the lighter.", "search": "The learned potential PET-MAD relaxed 32 starts, which were made by docking it at random sites. It then tried 16 changes to the lowest. Another learned potential relaxed 96 more starts. DFT relaxed 5 of the proposed structures.", "known_errors": ["Against 9 binding energies of H, O and small molecules on Ru, Rh and Ir, derived from measurements, the mean absolute error was 0.33 eV (29% of the mean size) in rev-vdW-DF2, 0.49 (43%) in r²SCAN+rVV10, 0.33 (29%) in optB88-vdW and 0.29 (25%) in RPBE. In rev-vdW-DF2, all of them were too strong. RPBE's error is mostly that of NH₃ and two alkanes, which it binds too weakly or not at all. In rev-vdW-DF2, 7 differences between them of over 0.2 eV (0.61 on average) were 25% off, and 100% had the right sign. So rev-vdW-DF2 missed our pass mark (0.2 eV and 25%, with differences under 50% off and 85% right in sign). Trends between faces are barely tested. No measured case had a halogen, a precursor or a large ligand, or was on Mo or a compound.", "In all 26 whole reactions that were checked against tabulated enthalpies (of metal halides, carbonyls and RuO₄), all four methods put the way from the gaseous precursor to the film too far uphill, by a mean 1.6 to 1.9 eV a molecule (47% to 57% of the mean size). Their spread doesn't show this error, and how it's shared among the steps is unknown.", "A random 75 early fragments were searched again, about three times as hard and from another seed. In rev-vdW-DF2 that found a state over 0.1 eV lower (3% of a mean formation energy) in 6 of them, by at most 0.8 eV. The larger ones among them had had about 50 to 65 starts on PET-MAD, where later ones have 112."], "first_starts_that_became_something_else_on_PET-MAD": {"AlH2* + H*": 6}, "adsorption_energy_eV": {"reaction": "AlH3(g) → AlH3*", "rev-vdW-DF2": -1.6, "r²SCAN+rVV10": -1.81, "optB88-vdW": -1.55, "RPBE": -1.18, "range": "0.63 eV, 41% of their mean size (0.26 eV without RPBE)", "signs": "agree"}, "formation_energy_eV": {"reaction": "Al(solid) + 1.5 H2(g) → AlH3*", "rev-vdW-DF2": -0.21, "r²SCAN+rVV10": -0.26, "optB88-vdW": -0.34, "RPBE": 0.12, "range": "0.46 eV, 198% of their mean size (0.13 eV without RPBE)", "signs": "differ, but only by RPBE's"}, "desorption": {"about": "Whole, by detailed balance with an ideal gas, assuming that every collision sticks with no barrier, on 15 sites a nm². It may react sooner. The adsorbate's atoms vibrate harmonically on a rigid slab, with imaginary modes and those under 50 cm⁻¹ raised to that, which understates the entropy of what is loosely bound.", "°C": [200, 300, 400], "rev-vdW-DF2_zero_point_change_on_adsorbing_eV": 0.08, "free_energy_of_adsorption_at_10_Pa_eV": {"rev-vdW-DF2": [-0.37, -0.13, 0.11], "r²SCAN+rVV10": [-0.59, -0.35, -0.1], "optB88-vdW": [-0.32, -0.08, 0.16], "RPBE": [0.04, 0.29, 0.53]}, "log10_rate_constant_per_s": {"rev-vdW-DF2": [0.2, 3.0, 4.9], "r²SCAN+rVV10": [-2.1, 1.1, 3.3], "optB88-vdW": [0.7, 3.4, 5.3], "RPBE": [4.6, 6.7, 8.0], "range": [6.7, 5.6, 4.7], "range_without_RPBE": [2.8, 2.3, 2.0]}}, "in_rev-vdW-DF2": {"bonded": "Al to 2 Al and 1 Cu; H to 1 Al (×2)", "bonds_to_the_slab_Å": {"Al1–Cu(s)": [2.43], "Al1–Al(s)": [2.75, 3.12], "H2–Al(s)": [1.78], "H4–Al(s)": [1.77]}, "own_bonds_Å": {"Al1–H2": 1.73, "Al1–H3": 1.59, "Al1–H4": 1.75}, "bader_charge_e": -0.39, "bader_charges_e": {"Al1": 1.94, "H2": -0.81, "H3": -0.69, "H4": -0.83}, "work_function_eV": {"clean": 4.6, "with_it": 4.7}, "d_band_centre_of_the_bonded_atoms_when_clean_eV": -3.3, "largest_move_of_a_slab_atom_Å": 0.42, "wavenumbers_cm-1": "125 186 240 392 417 480 631 880 1163 1279 1482 1859", "poses_and_their_eV_above_it_on_the_structures_mesh": [["Al to 2 Al and 1 Cu; H to 1 Al (×2)", 0.0], ["Al to 2 Al and 1 Cu; H to 1 Al (×2)", 0.12], ["Al to 2 Al and 1 Cu; H to 1 Al (×2)", 0.18], ["Al to 2 Al and 1 Cu; H to 1 Al (×2)", 0.28]], "structure_Å": "Al1 0.00 0.00 1.56; H2 -1.70 -0.10 1.27; H3 0.29 0.16 3.12; H4 0.05 -1.71 1.20; Al(s) 0.38 -1.74 -0.53; Cu(s) 1.40 0.68 -0.31; Al(s) -0.03 2.70 0.00; Al(s) -2.76 -0.80 0.02"}, "run_times": ["a search for a fragment's poses with the learned potential PET-MAD (76 atoms): 175 s on 16 vCPUs (Intel Xeon).", "relaxations with a learned potential, and not DFT (76 atoms): 13 s on one shared H100.", "rev-vdW-DF2 relaxation of a slab, 6 runs (72 to 76 atoms): 36 to 212 s each on 16 vCPUs (AMD EPYC, Intel Xeon).", "rev-vdW-DF2 single point on a slab, with a search for lower electronic states, 3 runs (72 to 76 atoms): 18 to 392 s each on 16 vCPUs (AMD EPYC, Intel Xeon).", "r²SCAN+rVV10 single point on a slab, with a search for lower electronic states, 2 runs (72 to 76 atoms): 147 to 152 s each on 16 vCPUs (AMD EPYC, Intel Xeon).", "optB88-vdW single point on a slab, with a search for lower electronic states, 2 runs (72 to 76 atoms): 28 to 226 s each on 16 vCPUs (AMD EPYC, Intel Xeon).", "RPBE single point on a slab, with a search for lower electronic states, 2 runs (72 to 76 atoms): 21 to 33 s each on 16 vCPUs (AMD EPYC).", "rev-vdW-DF2 force constants of an adsorbate by finite differences in the DFT code (76 atoms): 667 s on 16 vCPUs (Intel Xeon)."]}